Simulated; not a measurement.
{"title": "First ligand exchange, on α-cristobalite SiO₂(101) with 4.9 single silanols per nm²: TiCp(NMe₂)₃ binds at O–H and loses NMe₂ as HNMe₂", "sort": "first ligand exchange", "process": "Steps of this sort occur in a precursor's half-cycle of atomic layer deposition. These molecules and this surface are one of many combinations that were calculated for comparison, and need not be a working process.", "equation": "O–H* + TiCp(NMe₂)₃ → O–Ti(C₅H₅)(NMe₂)₂* + HNMe₂", "notation": "A star marks what is bound to the surface. Cp is cyclopentadienyl and NMe₂ is dimethylamido.", "surface": "α-cristobalite SiO₂(101) with 4.9 single silanols per nm²", "molecules": ["TiCp(NMe₂)₃, (cyclopentadienyl)tris(dimethylamido)titanium", "HNMe₂, dimethylamine"], "series": [{"series": "on several surfaces: TiCp(NMe₂)₃ binds at X–H and loses NMe₂ as HNMe₂", "what_changes": "the surface", "here": "α-cristobalite SiO₂(101) with 4.9 single silanols per nm²"}, {"series": "on α-cristobalite SiO₂(101) with 4.9 single silanols per nm²: M(C₅H₅)(NMe₂)₃ binds at O–H and loses NMe₂ as HNMe₂", "what_changes": "the central atom M", "here": "Ti"}, {"series": "on α-cristobalite SiO₂(101) with 4.9 single silanols per nm²: Ti(C₅H₅)L₃ binds at O–H and loses L as HL", "what_changes": "the ligand L", "here": "NMe₂"}, {"series": "on α-cristobalite SiO₂(101) with 4.9 single silanols per nm²: a precursor of Ti binds at O–H and loses NMe₂ as HNMe₂", "what_changes": "the rest of the precursor", "here": "TiCp(NMe₂)₃"}, {"series": "on α-cristobalite SiO₂(101) with 4.9 single silanols per nm²: TiCp(NMe₂)₃ binds at O–H and loses L as HL", "what_changes": "which ligand L reacts", "here": "NMe₂"}], "method": {"slab": "The slab was cut from the bulk crystal, with two sheets of tetrahedra. Its lowest layers are held at the bulk's places, and their cut bonds are capped with H. Its top was annealed with the learned potential PET-MAD-S 1.6, and r²SCAN+rVV10 then chose among several forms. The cell has r²SCAN+rVV10's own lattice constants. For this record DFT relaxed all but the 40 held atoms of the slab's 112 (Si₃₂H₁₆O₆₄), in a periodic cell of 12.86 by 12.86 Å at 99° (1.63 nm²) that is 27.5 Å high. Any DFT that went into making the slab beforehand, as for its lattice constants, was done in our DFT code, another plane-wave PAW code.", "dft": "Plane-wave PAW DFT in VASP 6.6.1, with a cutoff of 500 eV, the Γ point alone, Gaussian smearing of 0.01 eV and a dipole correction. Each gas is one molecule in a box, at the same cutoff. The PAW datasets are VASP's C_GW_new, H_GW, N_GW_new, O_GW_new, Si and Ti_sv_GW, whose projectors are applied in real space on slabs. Structures were converged on r²SCAN+rVV10's own forces, to 0.03 eV/Å unless a doubt says otherwise, by our optimiser, in which a learned potential only chooses the next point. Each energy is then a single point from a fresh start, with its total moment held at a whole number. Where a closed shell on a slab had orbitals that polarise easily, or a narrow gap, a start with opposed moments was tried too, and a triplet if that won, if the gap was narrow or, in r²SCAN+rVV10, if one atom had filled and empty levels close together. A molecule with a small gap was tried at other total moments. Other methods began from r²SCAN+rVV10's moments, and on a slab kept an open shell's total. The lowest state is given, and that search can miss a lower one. The values in HSE06-D3(BJ), rev-vdW-DF2 and RPBE are such single points on r²SCAN+rVV10's structures, and not those methods' own minima or saddles. RPBE has no dispersion term, so can put a state that dispersion binds, as it does a large adsorbed molecule, far too high. Short launches in RPBE start each run, seed its spins, and print the charges of r²SCAN+rVV10's orbitals, which they then hold still. Their energies and forces, of which VASP can warn, aren't used.", "search": "Paths were searched with the potential PET-MAD (PET-MAD-S 1.6, learned from r²SCAN without spin), with D3(BJ) added. From 16 choices of reacting atoms it relaxed 224 poses with the bonds half made, tried to climb from 32 of them to saddles, and drove the bonds from 20 other starts, and found 37 paths, repeats included. The choices were of these sorts: at an OH bonded to one Si, with that group's own hydrogen; at an OH bonded to one Si, with the proton of a neighbour, an OH bonded to one Si; at an OH bonded to one Si, with that group's own hydrogen, from a start that also touches an OH bonded to one Si. A second learned potential made 184 further searches for saddles and relaxed 200 poses of the adsorbed gas. 5 of the lowest paths were then tried in DFT. The record gives one that runs downhill from the gas if there is one, and otherwise the lowest, preferring those without side reactions. Each saddle has a negative curvature in DFT, and was followed down on both sides. A lower path, or another reaction altogether, may exist. Any barrier between the gas and the path's start wasn't searched for in DFT.", "clusters": "A value “on a cluster” is the slab's in HSE06-D3(BJ), plus the named method's less HSE06-D3(BJ)'s on C11H27N3OSiTi, which is cut from each structure around the reacting atoms, with H on its 3 cut bonds. A gas is its own cluster. Those runs are PySCF's, all-electron and scalar-relativistic (X2C), with density fitting and no counterpoise correction. The functionals are in x2c-TZVPPall with added diffuse functions, and the VV10 and rVV10 terms are evaluated on densities that were converged without them. Whatever the cluster leaves out, such as most of a molecule's binding by dispersion, stays the hybrid's. As a test of the cut, the change from r²SCAN+rVV10 to HSE06-D3(BJ) in the reaction energy differs by 0.12 eV between cluster and slab, or 8% of that value. In six other cases, ωB97M-V's values on a cluster lay a mean 0.07 eV (6%) from its values on the whole slab in our DFT code, mostly binding more, and 0.19 eV (25%) for one adsorption.", "zero_point_terms": "They are harmonic, from the vibrations of 13 atoms at and around the reacting bonds, with all the others held. Each is for r²SCAN+rVV10's own states, and needn't suit a method whose value is between others. None is given for a value whose free molecule isn't wholly among those atoms. DFT's are from central differences of 0.03 Å, which soften the turning of an X–H, so that a free H₂'s or HF's reads up to about 200i cm⁻¹. "}, "known_errors": ["This sort of step missed our check against measurements. Against 4 measured apparent activation energies, of silanes with silica's OH and of water with Al–CH₃, with zero-point terms added, r²SCAN+rVV10 was off by 0.27 eV on average (31% of their mean size), and too low in 2. On the same structures the error was 0.26 eV (30%) in HSE06-D3(BJ), 0.28 eV (33%) in rev-vdW-DF2, 0.48 eV (56%) in RPBE. Of 5 differences over 0.3 eV between those cases, r²SCAN+rVV10 had the right sign in 3, and was off by 0.45 eV (55%) on average. One reference was measured in supercritical CO₂, and one is our slope through two measured rates. No barrier of a metal precursor, or on a nitride, was checked. As a rough test of energies, one molecule's ligand exchanges in r²SCAN+rVV10 released this share of a whole cycle's measured heat, which includes the film's condensation: 72% for Al₂O₃. These checks, and any counts of repeated searches, are from calculations in our DFT code, another code. On our DFT code's structures for 81 cases, VASP's barriers and energies differed from that code's by a mean 0.016 eV in r²SCAN+rVV10 (1.4% of their mean size), by 0.009 eV or less in HSE06-D3(BJ) and RPBE (under 1%), and by 0.031 eV in rev-vdW-DF2 (3%). In the 38 quickest of 64 cases that were repeated whole, r²SCAN+rVV10's values differed by a median 0.013 eV (1%). But three of those searches ended with another path or site, and had values up to fourfold, or 1.5 eV, apart.", "In 97 random steps of this kind, searched with one potential, a second search with twice the tries found a path more than 0.1 eV lower, or one with no barrier, in 16, where barriers averaged 0.9 eV. Three slower ones hadn't ended, and neither search can find a mechanism that wasn't among its routes.", "In our DFT code, a finer k-mesh moved barriers and reaction energies by under 0.01 eV on average (under 1%), and by 0.17 eV at most.", "Energies are electronic ones, extrapolated to no smearing, with no zero-point, thermal or entropy terms and no spin–orbit coupling. They hold for this slab and coverage, and the slab's size wasn't varied for this case."], "doubts": ["Some of these results are doubtful; see the notes after them."], "reacting_bonds": {"site_and_mechanism": "at an OH bonded to one Si, with that group's own hydrogen", "bonds_to_form": ["H109–N125", "Ti113–O105"], "bonds_to_break": ["O105–H109"], "bonds_free_to_break_or_stay": ["Ti113–N125"]}, "outcome": "One saddle was found on the path.", "values": [{"quantity": "barrier, for a later part of the step", "definition": "The energy of the saddle less that of the path's start.", "eV": {"r²SCAN+rVV10": 0.25, "HSE06-D3(BJ)": 0.27, "rev-vdW-DF2": 0.26, "RPBE": 0.35, "ωB97M-V on a cluster": 0.25}, "agreement": "The slab's 3 methods with dispersion span 0.02 eV, or 8% of r²SCAN+rVV10's value.", "zero_point_term_to_add_eV": {"r²SCAN+rVV10": 0.0}}, {"quantity": "saddle's energy from the gas, for a later part of the step", "definition": "The energy of the saddle less that of the reactants apart. It's negative where the saddle lies below the gas's level.", "eV": {"r²SCAN+rVV10": -1.07, "HSE06-D3(BJ)": -1.05, "rev-vdW-DF2": -0.97, "RPBE": 0.53, "ωB97M-V on a cluster": -1.1}, "agreement": "The slab's 3 methods with dispersion agree on the sign, and span 0.10 eV, or 9% of r²SCAN+rVV10's value. RPBE, without dispersion, has the opposite sign to r²SCAN+rVV10."}, {"quantity": "reverse barrier, for a part of the step", "definition": "The energy of the saddle less that of the path's end.", "eV": {"r²SCAN+rVV10": 0.26, "HSE06-D3(BJ)": 0.18, "rev-vdW-DF2": 0.13, "RPBE": -0.13, "ωB97M-V on a cluster": 0.28}, "agreement": "The slab's 3 methods with dispersion span 0.13 eV, or 50% of r²SCAN+rVV10's value. RPBE, without dispersion, has the opposite sign to r²SCAN+rVV10.", "zero_point_term_to_add_eV": {"r²SCAN+rVV10": -0.03}}, {"quantity": "largest rise", "definition": "Each method's own largest rise from one state to a later one, between the reactants and the products, among the states that it calculated. In r²SCAN+rVV10 it's from the path's start to the saddle.", "eV": {"r²SCAN+rVV10": 0.25, "HSE06-D3(BJ)": 0.27, "rev-vdW-DF2": 0.26, "RPBE": 0.66, "ωB97M-V on a cluster": 0.25}, "agreement": "The slab's 3 methods with dispersion span 0.02 eV, or 8% of r²SCAN+rVV10's value.", "zero_point_term_to_add_eV": {"r²SCAN+rVV10": 0.0}}, {"quantity": "adsorption energy", "definition": "The energy of the adsorbed complex less that of the reactants apart. It's negative where the gas binds, before it reacts. Only places near the reacting sites were searched.", "eV": {"r²SCAN+rVV10": -1.1, "HSE06-D3(BJ)": -1.16, "rev-vdW-DF2": -0.97, "RPBE": 0.21, "ωB97M-V on a cluster": -1.17}, "agreement": "The slab's 3 methods with dispersion agree on the sign, and span 0.19 eV, or 17% of r²SCAN+rVV10's value. RPBE, without dispersion, has the opposite sign to r²SCAN+rVV10."}, {"quantity": "reaction energy", "definition": "The energy of the products apart less that of the reactants apart. It's negative where the step releases energy. The surface after was relaxed from this path's end, and may not be in its lowest form.", "eV": {"r²SCAN+rVV10": -1.51, "HSE06-D3(BJ)": -1.61, "rev-vdW-DF2": -1.38, "RPBE": -0.68, "ωB97M-V on a cluster": -1.65}, "agreement": "The slab's 3 methods with dispersion agree on the sign, and span 0.23 eV, or 15% of r²SCAN+rVV10's value. RPBE, without dispersion, has the same sign as r²SCAN+rVV10."}, {"quantity": "reaction energy to the lowest product found", "definition": "The same equation's energy, to the lowest product of a separate search over sites and conformers, which a learned potential proposed and DFT relaxed. No path to that product was calculated. This case's series take this value. Its route or site, before it relaxed: at an OH bonded to one Si, with the proton of a neighbour, an OH bonded to one Si. In it O98 is bonded to Si74 and Ti113; H102 is bonded to O105; O105 is bonded to H102 and Si81; Ti113 is bonded to O98, N134, N143, C117, C118, C114, C116 and C115. It's the lower of the two in r²SCAN+rVV10, but in RPBE the product of the plain reaction energy lies lower.", "eV": {"r²SCAN+rVV10": -1.64, "HSE06-D3(BJ)": -1.74, "rev-vdW-DF2": -1.5, "RPBE": -0.63}, "agreement": "The slab's 3 methods with dispersion agree on the sign, and span 0.24 eV, or 15% of r²SCAN+rVV10's value. RPBE, without dispersion, has the same sign as r²SCAN+rVV10."}, {"quantity": "reaction energy before anything leaves", "definition": "The energy of the path's end less that of the reactants apart.", "eV": {"r²SCAN+rVV10": -1.34, "HSE06-D3(BJ)": -1.23, "rev-vdW-DF2": -1.11, "RPBE": 0.66, "ωB97M-V on a cluster": -1.38}, "agreement": "The slab's 3 methods with dispersion agree on the sign, and span 0.23 eV, or 17% of r²SCAN+rVV10's value. RPBE, without dispersion, has the opposite sign to r²SCAN+rVV10."}, {"quantity": "desorption energy of what leaves", "definition": "The energy of the products apart less that of the path's end. It includes the surface's relaxation afterwards, and no barrier to it was searched for.", "eV": {"r²SCAN+rVV10": -0.17, "HSE06-D3(BJ)": -0.38, "rev-vdW-DF2": -0.27, "RPBE": -1.33, "ωB97M-V on a cluster": -0.27}, "agreement": "The slab's 3 methods with dispersion agree on the sign, and span 0.21 eV, or 124% of r²SCAN+rVV10's value. RPBE, without dispersion, has the same sign as r²SCAN+rVV10.", "zero_point_term_to_add_eV": {"r²SCAN+rVV10": -0.1}}], "notes": ["No rate is given, since the barrier or the vibrations that were calculated don't support one.", "HSE06-D3(BJ)'s exact exchange is on VASP's coarser grid (PRECFOCK = Fast). "], "states": {"about": "All of these are r²SCAN+rVV10's, unless a key names another method. An atom's number is its place in the cell, and a bonded neighbour is any atom within about 1.3 times the sum of the covalent radii, which at a saddle can be a mere contact. Energies count from the surface before the step, with any arriving gas far away. An imaginary wavenumber is from DFT's curvature along a direction that the optimiser's model gave, so its size is roughly a lower limit. Stiff vibrations are the harmonic ones above 1300 cm⁻¹, of the atoms around the reacting bonds alone. A slab's gap and edges are those of the whole thin slab at its k-points, surface states and underside included, so they aren't the material's own. Where a molecule has no bound empty level, its LUMO is a state of its box. The dipole is the whole cell's, and is positive where its positive end is on top. Bader's charges are from VASP's smooth valence density, in basins that critic2 found, and in tests lay up to 0.23 e from those of our DFT code (about 6% of Si's, and 10% of H's). Bader's charges are left out where their basins were doubtful, and on a slab with covalent bonds between like atoms, where their signs can mislead. Hirshfeld's are on another scale, and are usually several times smaller. ", "in_order": [{"state": "the surface before the step", "is": "a minimum", "lengths_Å": {"O105–H109": 0.96}, "stiff_vibrations_per_cm": [3773], "bonded_neighbours_Å": {"O105": "H109 0.96, Si81 1.63", "H109": "O105 0.96"}, "bader_charges_e": {"O105": -1.49, "H109": 0.69}, "hirshfeld_charges_e": {"O105": -0.28, "H109": 0.17}, "gap_eV": {"r²SCAN+rVV10": 6.71, "HSE06-D3(BJ)": 7.75}, "band_edges_from_the_vacuum_eV": {"r²SCAN+rVV10": {"highest_filled": -8.31, "lowest_empty": -1.6}, "HSE06-D3(BJ)": {"highest_filled": -9.2, "lowest_empty": -1.44}}, "dipole_e_Å": -0.1}, {"state": "the arriving gas", "is": "a molecule of TiC₁₁H₂₃N₃", "lengths_Å": {"Ti113–N125": 1.93}, "bonded_neighbours_Å": {"Ti113": "N143 1.92, N134 1.93, N125 1.93, C115 2.41, C114 2.42, C116 2.43, C117 2.44, C118 2.44", "N125": "C126 1.45, C124 1.46, Ti113 1.93"}, "hirshfeld_charges_e": {"N125": -0.25}, "homo_lumo_gap_eV": {"r²SCAN+rVV10": 2.97, "HSE06-D3(BJ)": 3.97}}, {"state": "the adsorbed complex", "is": "a minimum off the path, the lowest that was found with the gas whole, which may lie at another site", "energy_eV": -1.1, "lengths_Å": {"Ti113–N125": 1.91, "N134–H102": 1.68, "C115–H104": 2.15}, "bonded_neighbours_Å": {"H102": "O98 1.02", "H104": "O100 0.97", "Ti113": "N143 1.91, N125 1.91, N134 2.00, C115 2.37, C116 2.39, C117 2.42, C114 2.43, C118 2.45", "C115": "H120 1.08, C116 1.42, C114 1.42, Ti113 2.37", "N125": "C126 1.44, C124 1.46, Ti113 1.91", "N134": "C135 1.46, C133 1.46, Ti113 2.00"}, "bader_charges_e": {"H102": 0.67, "H104": 0.68, "Ti113": 1.97, "C115": -0.16, "N125": -1.23, "N134": -1.25, "sum over the atoms from the gas": 0.12}, "hirshfeld_charges_e": {"H102": 0.09, "H104": 0.14, "C115": -0.1, "N125": -0.25, "N134": -0.24}, "gap_eV": {"r²SCAN+rVV10": 3.05, "HSE06-D3(BJ)": 4.07}, "dipole_e_Å": 0.68}, {"state": "the path's start", "is": "a minimum", "energy_eV": -1.32, "lengths_Å": {"H109–N125": 1.07, "Ti113–O105": 3.67, "O105–H109": 1.61, "Ti113–N125": 2.15}, "bonded_neighbours_Å": {"O105": "Si81 1.58", "H109": "N125 1.07", "Ti113": "N134 1.89, N143 1.91, N125 2.15, C116 2.35, C115 2.36, C117 2.38, C114 2.40, C118 2.41", "N125": "H109 1.07, C126 1.48, C124 1.48, Ti113 2.15"}, "hirshfeld_charges_e": {"O105": -0.38, "H109": 0.07, "N125": -0.15}, "gap_eV": {"r²SCAN+rVV10": 3.06, "HSE06-D3(BJ)": 4.16}, "dipole_e_Å": 1.13}, {"state": "the saddle", "is": "a saddle", "energy_eV": -1.07, "lengths_Å": {"H109–N125": 1.04, "Ti113–O105": 2.78, "O105–H109": 1.71, "Ti113–N125": 2.23}, "angles_deg": {"O105–H109–N125": 148, "Ti113–N125–H109": 89, "H109–O105–Ti113": 60, "N125–Ti113–O105": 63}, "bonded_neighbours_Å": {"O105": "Si81 1.58", "H109": "N125 1.04", "Ti113": "N134 1.89, N143 1.94, N125 2.23, C116 2.36, C115 2.36, C117 2.38, C114 2.40, C118 2.41", "N125": "H109 1.04, C126 1.48, C124 1.48, Ti113 2.23"}, "hirshfeld_charges_e": {"O105": -0.4, "H109": 0.07, "N125": -0.15}, "gap_eV": {"r²SCAN+rVV10": 2.8, "HSE06-D3(BJ)": 3.83}, "dipole_e_Å": 0.76}, {"state": "the path's end", "is": "a minimum", "energy_eV": -1.34, "lengths_Å": {"H109–N125": 1.02, "Ti113–O105": 2.05, "O105–H109": 2.19, "Ti113–N125": 2.46}, "bonded_neighbours_Å": {"O105": "Si81 1.59, Ti113 2.05", "H109": "N125 1.02", "Ti113": "N134 1.94, N143 1.98, N125 2.46, O105 2.05, C115 2.36, C116 2.38, C114 2.43, C117 2.45, C118 2.49", "N125": "H109 1.02, C124 1.48, C126 1.48, Ti113 2.46"}, "hirshfeld_charges_e": {"O105": -0.42, "H109": 0.08, "N125": -0.13}, "gap_eV": {"r²SCAN+rVV10": 2.67, "HSE06-D3(BJ)": 3.68}, "dipole_e_Å": 0.29}, {"state": "the surface after the step", "is": "a minimum", "lengths_Å": {"Ti113–O105": 1.94}, "bonded_neighbours_Å": {"O105": "Si81 1.60, Ti113 1.94", "Ti113": "N143 1.89, N134 1.90, O105 1.94, C116 2.36, C115 2.38, C117 2.38, C114 2.44, C118 2.45"}, "hirshfeld_charges_e": {"O105": -0.42}, "gap_eV": {"r²SCAN+rVV10": 3.04, "HSE06-D3(BJ)": 4.12}, "band_edges_from_the_vacuum_eV": {"r²SCAN+rVV10": {"highest_filled": -5.16, "lowest_empty": -2.12}, "HSE06-D3(BJ)": {"highest_filled": -5.7, "lowest_empty": -1.57}}, "dipole_e_Å": 0.29}, {"state": "the leaving gas", "is": "a molecule of C₂H₇N", "lengths_Å": {"H109–N125": 1.01}, "bonded_neighbours_Å": {"H109": "N125 1.01", "N125": "H109 1.01, C126 1.45, C124 1.45"}, "bader_charges_e": {"H109": 0.4, "N125": -1.14}, "hirshfeld_charges_e": {"H109": 0.1, "N125": -0.17}, "homo_lumo_gap_eV": {"r²SCAN+rVV10": 5.13, "HSE06-D3(BJ)": 5.61}}]}, "structures": {"about": "Positions in Å of the reacting groups and the atoms that hold them, with the vacuum along +z. The slab is periodic in its plane, so two bonded atoms may be printed a cell apart. The minima and saddles are r²SCAN+rVV10's.", "the path's start": "Si81 4.96 12.15 12.78; O105 4.63 11.28 14.06; H109 5.66 11.30 15.29; Ti113 5.41 12.92 17.25; C114 3.10 12.81 16.59; C115 3.22 13.66 17.71; C116 3.65 12.88 18.81; C117 3.81 11.55 18.36; C118 3.47 11.51 16.98; H119 2.85 13.10 15.58; H120 3.03 14.72 17.72; H121 3.84 13.24 19.81; H122 4.15 10.72 18.96; H123 3.52 10.65 16.33; C124 7.66 11.71 15.56; N125 6.33 11.35 16.12; C126 6.42 9.99 16.69; H127 8.35 11.95 16.37; H128 7.56 12.56 14.89; H129 8.06 10.86 15.00; H130 5.46 9.68 17.11; H131 7.18 9.96 17.48; H132 6.71 9.28 15.91; C133 4.67 15.27 15.33; N134 5.55 14.44 16.14; C135 6.94 14.87 15.95; H136 3.62 15.09 15.54; H137 4.84 15.08 14.27; H138 4.88 16.34 15.51; H139 7.05 15.92 16.26; H140 7.22 14.81 14.90; H141 7.63 14.27 16.53; C142 6.87 12.15 19.64; N143 6.64 13.21 18.69; C144 7.08 14.49 19.22; H145 6.52 11.19 19.26; H146 6.36 12.34 20.60; H147 7.94 12.04 19.85; H148 8.16 14.49 19.40; H149 6.83 15.30 18.54; H150 6.59 14.70 20.19", "the saddle": "Si81 4.98 12.18 12.85; O105 4.66 11.45 14.22; H109 5.93 10.76 15.13; Ti113 5.04 12.23 16.86; C114 2.66 11.89 16.78; C115 2.99 12.57 17.98; C116 3.77 11.70 18.78; C117 3.94 10.50 18.06; C118 3.25 10.61 16.83; H119 2.08 12.28 15.96; H120 2.70 13.58 18.24; H121 4.18 11.93 19.75; H122 4.52 9.65 18.39; H123 3.22 9.87 16.04; C124 7.82 11.26 15.75; N125 6.46 10.73 16.03; C126 6.50 9.33 16.47; H127 8.28 11.60 16.68; H128 7.75 12.09 15.05; H129 8.44 10.48 15.31; H130 5.50 8.90 16.45; H131 6.90 9.25 17.49; H132 7.14 8.75 15.80; C133 3.68 14.87 15.85; N134 4.77 13.97 16.14; C135 6.02 14.56 15.68; H136 2.72 14.46 16.17; H137 3.62 15.07 14.78; H138 3.83 15.84 16.35; H139 6.24 15.48 16.24; H140 5.95 14.82 14.62; H141 6.86 13.88 15.81; C142 7.02 11.83 19.03; N143 6.33 12.79 18.19; C144 6.26 14.06 18.89; H145 7.08 10.85 18.56; H146 6.52 11.70 20.01; H147 8.05 12.16 19.25; H148 7.26 14.45 19.10; H149 5.71 14.80 18.30; H150 5.74 13.95 19.86", "the path's end": "Si81 5.03 12.17 12.88; O105 4.82 11.50 14.31; H109 6.32 10.02 14.92; Ti113 4.63 11.60 16.35; C114 2.34 10.84 16.72; C115 3.02 11.00 17.96; C116 4.03 10.02 18.02; C117 4.00 9.28 16.82; C118 2.95 9.78 16.02; H119 1.51 11.43 16.36; H120 2.80 11.73 18.72; H121 4.72 9.88 18.84; H122 4.64 8.46 16.54; H123 2.66 9.41 15.05; C124 7.76 11.23 15.60; N125 6.65 10.29 15.84; C126 7.10 9.06 16.53; H127 8.11 11.64 16.54; H128 7.42 12.04 14.96; H129 8.61 10.73 15.11; H130 6.77 8.18 15.97; H131 6.68 8.99 17.54; H132 8.19 9.02 16.60; C133 2.61 13.97 16.82; N134 3.71 13.30 16.16; C135 4.47 14.28 15.38; H136 1.91 13.26 17.26; H137 2.06 14.61 16.12; H138 2.98 14.62 17.63; H139 4.58 15.22 15.93; H140 3.97 14.51 14.43; H141 5.48 13.92 15.15; C142 6.69 11.69 18.59; N143 5.83 12.42 17.69; C144 5.60 13.71 18.33; H145 6.92 10.69 18.24; H146 6.24 11.59 19.59; H147 7.65 12.22 18.75; H148 6.56 14.15 18.64; H149 5.11 14.42 17.68; H150 5.00 13.61 19.25"}, "notes_on_the_results": {"doubts": ["At the path's start O105–H109 parted already. No saddle was located for that, and one may lie higher.", "The products apart lie below the path's end, so the surface or the molecule has rearranged, and the desorption energy is no plain binding energy.", "One of the potential's lowest adsorbed complexes reacted as DFT relaxed it, by this step or another, so there may be a way with no barrier, or a deeper well before the saddle.", "The barrier counts from the path's start, in which a bond has already changed, and which lies 0.22 eV below the whole adsorbed gas."]}, "run_times": ["search for the step's paths with the learned potential PET-MAD and D3(BJ) (150 atoms): 9,348 s on 16 vCPUs (AMD EPYC).", "first guesses at the step's saddles with the learned potential PET-MAD and D3(BJ) (150 atoms): 886 s on 16 vCPUs (AMD EPYC).", "searches for saddles and their ends with a learned potential, and not DFT, 3 runs (150 atoms): 36 to 390 s each on one shared H100.", "relaxations with a learned potential, and not DFT, 2 runs (140 to 150 atoms): 46 to 52 s each on one shared H100.", "checks of the proposed structures with the learned potential PET-MAD and D3(BJ), 2 runs (150 atoms): 137 to 476 s each on 8 vCPUs (AMD EPYC, Intel Xeon).", "search for the lowest product with the learned potential PET-MAD and D3(BJ) (150 atoms): 1,129 s on 16 vCPUs (AMD EPYC).", "single points of a molecule or a capped cluster in HSE06-D3(BJ), ωB97M-V, r²SCAN+rVV10, in a triple-zeta basis, in PySCF, 2 runs (6 to 10 atoms): 34 to 40 s each on 8 vCPUs (AMD EPYC).", "single points of a molecule or a capped cluster in HSE06-D3(BJ), ωB97M-V, r²SCAN+rVV10, in a triple-zeta basis, in PySCF, 6 runs (34 to 44 atoms): 330 to 768 s each on 16 vCPUs (AMD EPYC, Intel Xeon)."]}